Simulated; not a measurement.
{"material": "amorphous Zn₆₄Sn₃₆ oxide", "family": "amorphous oxide semiconductors", "design": {"base": "Zn", "second": "Sn", "second_percent": 36, "third": null, "third_percent": 0, "fourth": null, "fourth_percent": 0}, "nominal_atomic_percent": {"O": 57.63, "Sn": 15.25, "Zn": 27.12}, "method": "One cell of this glass, which learned potentials quenched from the melt and DFT then relaxed. One cell's values scatter about the glass's. Springs kept the hot anions from pairing. So fast a quench leaves more disorder than a real glass has, and the composition may really crystallise or unmix. VASP then calculated the cells in r²SCAN+rVV10 at one k-point, without spin. A cell counts as relaxed if no force is over 0.15 eV/Å. A learned potential proposes how the ions follow a strain or a field, and directions in which it slides are pinned. That can leave one cell's modulus a fifth too high. The moduli are Voigt's averages, an upper bound. Neighbours are counted within 1.32 times the cation's usual distance to its three nearest anions, and their means are over the cations. The mean bond length averages each kind of bond's median. The formation energy is from the elements' crystals and molecules, whose runs had their own cutoff and k-meshes, with no correction. The electrons' responses are plain r²SCAN's. ε∞ is from our DFT code, by perturbation theory on a 3×3×3 mesh, with the cells as VASP had relaxed them. The ions' part of κ is VASP's, with Born charges from a finite field at one k-point. The spectrum is VASP's, of independent electrons on a 3×3×3 mesh, with the empty bands raised by HSE06's shift. Tauc's line is fitted where α is 30,000 to 200,000 per cm, and no gap is given where it ends well below the cells' lowest transitions. The index is at 633 nm, from our DFT code's ε∞, with that spectrum's dispersion.", "check_against_measurements": {"summary": "Against measurements on dense films and bulk glasses of oxides and oxynitrides, this method's mean error, and its root-mean-square error in a change, were: density 1% low and 5% (45 cases); Young's modulus 18% low and 21% (29 cases); index 1% high and 3% (34 cases); dielectric constant κ 3% low and 37% (76 cases); Tauc gap 13% low and 23% (31 cases, and 1 with no value). Over amorphous materials of all sorts, they were 1% high and 2% for 50 bond lengths, and 1% high and 13% for 53 coordination numbers. No formation energy or thermal conductivity was compared. Those cases had ε∞ from VASP's finite field at one k-point, so the index and κ with our DFT code's ε∞ haven't been compared with measurements.", "properties": {"density": {"bar": "met", "least_change_taken_as_resolved": "12%"}, "Young's modulus": {"bar": "missed, with an error in a change of 21% (23% among films), against a bar of 11% and 64% for predicting no change", "least_change_taken_as_resolved": "26%"}, "refractive index": {"bar": "missed, with an error in a change of 4.1% among films, against a bar of 3.5% and 19% for predicting no change", "least_change_taken_as_resolved": "7%"}, "dielectric constant κ": {"bar": "missed, with an error in a change of 37% (45% among films), against a bar of 15% and 90% for predicting no change", "least_change_taken_as_resolved": "57%"}, "mean bond length": {"bar": "missed, with an error in a change of 2.7% among films, against a bar of 2% and 22% for predicting no change", "least_change_taken_as_resolved": "4%"}, "mean coordination number": {"bar": "missed, with an error in a change of 13% (15% among films), against a bar of 10% and 69% for predicting no change", "least_change_taken_as_resolved": "17%"}}}, "atoms_in_the_cell": {"O": 57, "Sn": 15, "Zn": 27}, "density_g_per_cm3": 6.151, "youngs_modulus_gpa": 98.567, "mean_coordination": 4.833, "mean_bond_length_angstrom": 2.025, "formation_energy_ev_per_atom": -1.641, "static_dielectric_constant": 15.531, "refractive_index": 2.178, "bulk_modulus_gpa": 107.678, "shear_modulus_gpa": 36.576, "electronic_dielectric_constant": 4.41, "hse06_gap_between_levels_at_gamma_ev": 2.042, "failures": [], "structure_from_the_learned_potential": {"cubic_cell_side_angstrom": 10.68, "positions_angstrom": {"O": [[10.523, 9.082, 3.252], [1.101, 3.994, 5.088], [1.221, 0.542, 4.855], [2.395, 2.92, 9.744], [9.147, 9.837, 5.511], [8.274, 2.934, 1.486], [2.906, 5.455, 3.606], [10.465, 0.94, 2.221], [8.987, 4.793, 4.681], [9.209, 4.472, 7.375], [10.172, 4.077, 10.16], [6.012, 3.124, 9.85], [10.658, 3.888, 2.19], [1.639, 8.553, 1.157], [7.027, 8.502, 1.318], [1.554, 5.863, 7.18], [10.298, 6.734, 9.338], [4.556, 6.929, 0.596], [4.086, 4.823, 8.672], [0.115, 1.461, 10.435], [8.178, 10.448, 3.032], [2.905, 8.358, 4.151], [7.234, 5.476, 1.583], [1.896, 5.2, 0.828], [5.936, 5.821, 4.136], [10.42, 9.578, 8.429], [1.719, 8.409, 6.457], [0.833, 2.39, 7.693], [8.364, 2.019, 7.617], [2.202, 1.741, 1.615], [0.605, 6.701, 4.348], [4.9, 7.868, 7.455], [4.016, 10.507, 6.388], [9.772, 6.714, 1.531], [4.327, 2.497, 4.123], [9.749, 7.129, 6.825], [6.54, 0.717, 5.37], [2.292, 10.449, 10.111], [3.974, 5.855, 6.08], [5.814, 1.194, 1.846], [5.082, 9.403, 9.833], [8.268, 7.684, 3.838], [6.992, 5.976, 6.979], [6.113, 3.438, 6.451], [7.787, 7.798, 9.501], [7.699, 0.388, 10.306], [2.388, 7.669, 9.288], [7.344, 9.755, 7.787], [7.224, 5.394, 9.588], [3.294, 2.809, 6.518], [7.241, 3.044, 4.021], [9.743, 9.543, 0.509], [5.389, 1.079, 8.109], [9.53, 2.044, 4.942], [4.233, 9.688, 1.691], [5.7, 8.591, 4.785], [4.544, 3.763, 1.451]], "Sn": [[4.917, 1.68, 6.226], [8.693, 9.558, 9.369], [2.354, 6.765, 5.379], [10.072, 0.232, 4.053], [0.688, 7.799, 8.038], [8.556, 6.253, 8.281], [8.118, 3.358, 5.933], [1.039, 3.3, 0.539], [0.879, 10.566, 0.878], [8.928, 8.489, 2.08], [3.396, 8.732, 0.054], [5.686, 6.882, 5.82], [5.302, 9.762, 7.863], [6.573, 6.844, 0.232], [4.042, 1.945, 2.201]], "Zn": [[3.608, 5.524, 1.734], [6.065, 10.208, 0.77], [2.363, 3.919, 7.897], [0.63, 6.57, 0.301], [9.001, 1.317, 0.836], [2.438, 9.926, 5.494], [7.776, 5.839, 3.503], [9.183, 3.226, 3.272], [5.609, 4.008, 4.305], [7.382, 9.42, 4.568], [6.575, 3.599, 0.958], [9.105, 4.836, 0.941], [9.787, 7.936, 5.064], [6.96, 1.716, 9.027], [4.158, 3.501, 10.106], [3.576, 6.566, 8.214], [10.53, 5.236, 6.033], [8.157, 0.384, 6.61], [6.935, 1.241, 3.46], [1.394, 8.003, 2.967], [3.059, 3.962, 4.975], [9.897, 3.021, 8.574], [0.972, 4.987, 3.323], [1.606, 1.185, 8.964], [4.584, 8.786, 3.279], [0.898, 2.198, 5.786], [5.955, 4.51, 8.214]]}}, "structure_relaxed_by_dft": {"cubic_cell_side_angstrom": 10.637, "positions_angstrom": {"O": [[10.476, 8.806, 3.364], [0.756, 3.501, 4.791], [1.181, 0.25, 5.063], [2.39, 2.861, 9.63], [8.875, 9.734, 5.48], [8.128, 2.742, 2.102], [2.957, 5.055, 3.988], [10.596, 0.807, 2.368], [8.912, 4.676, 4.605], [9.239, 4.653, 7.283], [10.045, 4.008, 10.144], [5.896, 2.957, 10.036], [0.024, 3.822, 2.095], [1.709, 8.451, 1.175], [7.05, 8.406, 1.209], [1.527, 5.509, 6.957], [10.402, 6.746, 9.259], [4.657, 6.906, 0.269], [3.958, 4.942, 8.993], [0.064, 1.362, 10.487], [8.229, 10.284, 2.82], [3.016, 8.128, 4.152], [7.241, 5.362, 1.394], [1.88, 5.143, 0.896], [5.571, 6.522, 3.74], [10.56, 9.729, 8.469], [2.022, 8.222, 6.531], [0.592, 2.241, 7.73], [8.161, 2.344, 7.537], [2.255, 1.685, 1.509], [0.707, 6.446, 4.296], [5.415, 7.916, 7.607], [4.094, 10.519, 6.464], [9.785, 6.647, 1.482], [3.95, 2.091, 4.242], [9.84, 7.378, 6.825], [6.543, 1.121, 5.24], [2.319, 10.381, 10.063], [4.18, 6.103, 6.284], [5.819, 1.246, 1.987], [5.1, 9.599, 9.844], [8.136, 7.462, 3.77], [7.271, 6.075, 6.476], [5.842, 3.562, 6.808], [7.885, 7.885, 9.323], [7.74, 0.469, 10.441], [2.511, 7.639, 9.228], [7.43, 10.23, 7.897], [7.163, 5.475, 9.264], [3.18, 2.764, 6.705], [6.474, 3.913, 4.189], [9.801, 9.401, 0.532], [5.253, 1.26, 8.2], [9.301, 1.725, 4.887], [4.322, 9.484, 1.754], [5.642, 8.924, 4.876], [4.545, 3.83, 1.746]], "Sn": [[4.849, 1.813, 6.174], [8.759, 9.686, 9.4], [2.448, 6.528, 5.404], [10.058, 10.635, 4.11], [0.807, 7.899, 8.025], [8.641, 6.382, 8.127], [7.62, 4.008, 6.028], [1.006, 3.156, 0.44], [0.944, 10.482, 0.917], [8.882, 8.351, 2.105], [3.479, 8.725, 0.059], [5.786, 7.139, 5.707], [5.41, 9.867, 7.894], [6.655, 6.823, 0.068], [4.016, 1.92, 2.284]], "Zn": [[3.721, 5.1, 0.303], [6.103, 10.197, 0.94], [2.356, 4.015, 7.969], [0.713, 6.653, 0.31], [8.835, 1.098, 1.341], [2.668, 9.731, 5.433], [7.497, 5.645, 3.412], [9.697, 3.135, 3.591], [4.811, 4.755, 3.526], [7.183, 9.825, 4.405], [6.532, 3.455, 1.138], [9.157, 4.802, 1.059], [9.58, 7.73, 4.993], [7.052, 1.714, 9.023], [4.149, 2.249, 9.477], [3.914, 6.709, 8.196], [10.57, 5.007, 5.802], [8.231, 0.742, 6.418], [6.954, 2.056, 3.554], [1.484, 7.923, 3.021], [2.634, 3.375, 4.968], [9.706, 3.139, 8.483], [1.258, 5.024, 2.95], [1.152, 0.811, 8.807], [4.768, 8.271, 3.162], [0.606, 1.9, 5.908], [5.74, 4.341, 8.566]]}}, "run_times": ["r²SCAN response to a field in our DFT code, 4 runs (97 to 99 atoms): 26 to 32 s each on one H100."]}